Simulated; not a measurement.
{"formula": "C5H5Cl2Ru", "space_group": "C2/c", "property": "effective masses", "method": {"name": "r²SCAN+rVV10 without spin–orbit coupling or phonons, as the bare bands' conductivity masses, averaged over each edge's carriers at 300 K", "program": "The DFT code and BoltzTraP2 26.3.1"}, "notes": ["A carrier's mass is the harmonic mean over directions.", "The distance to the next band is the least at one k-point, among the states within 0.1 eV of the edge.", "A density-of-states mass gives the effective density of states at 300 K, and can lie under the conductivity mass where a band isn't parabolic.", "Values are capped at 50 mₑ. A heavier mass is only rough, and the interpolation's noise can make it far too light.", "Coordinates of k are in the reciprocal axes of the conventional cell."], "caution": "Some of these results are doubtful; see the notes after them.", "values": {"electron_mass_mₑ": 17, "electron_masses_by_direction_mₑ": {"at 5° from [101]": 10, "along b": 18, "at 24° from a": "over 50"}, "electron_density_of_states_mass_mₑ": 13, "effective_density_of_conduction_states_at_300_K_per_cm3": 1.2e+21, "conduction_bottom_at": "Γ", "distance_to_the_next_conduction_band_eV": 0.0, "hole_mass_mₑ": 22, "hole_masses_by_direction_mₑ": {"at 28° from [101]": 16, "along b": 18, "at 11° from [10−1]": 50}, "hole_density_of_states_mass_mₑ": 22, "effective_density_of_valence_states_at_300_K_per_cm3": 2.6e+21, "valence_top_at": "near k = (0, 0.41, 0)", "distance_to_the_next_valence_band_eV": 0.0}, "structure": {"cell": {"a": 7.024, "b": 12.406, "c": 14.377, "beta": 99.04}, "sites": [["Ru", "8f", 0.1353, 0.035, 0.3308], ["C", "8f", 0.1057, 0.2078, 0.3557], ["C", "8f", 0.1002, 0.3799, 0.6186], ["C", "8f", 0.1229, 0.1564, 0.4452], ["C", "8f", 0.197, 0.3968, 0.5392], ["C", "8f", 0.2235, 0.3143, 0.6841], ["H", "8f", 0.014, 0.258, 0.1737], ["H", "8f", 0.0157, 0.1561, 0.4918], ["H", "8f", 0.0414, 0.4091, 0.8737], ["H", "8f", 0.1449, 0.4464, 0.479], ["H", "8f", 0.1916, 0.2839, 0.7504], ["Cl", "8f", 0.1823, 0.0387, 0.6848], ["Cl", "8f", 0.2413, 0.1328, 0.9022]], "relaxed_in": "r²SCAN+rVV10", "starting_structure": "a measured one from the Crystallography Open Database"}, "ground_state": {"method": "r²SCAN+rVV10", "program": "dft", "energy_above_hull_meV_per_atom": 145, "magnetic_order": "none"}, "notes_on_the_results": {"notes": ["Electrons, whose edge lies at Γ: 10.1 mₑ at 5° from [101], 18.4 along b and 52 at 24° from a, with a harmonic mean of 17.3. Their density-of-states mass, with all bands and valleys, is 12.8 mₑ. At the edge's own wavevector, the next band lies 0.07 eV higher. Among the states within 0.1 eV of the edge, that vertical distance falls to zero.", "The valence band comes within 0.02 eV of its top at Γ too.", "The gap of these bands, 1.15 eV, is well under HSE06's with spin–orbit coupling, 2.20, so their edges may be other states than the real ones, or have other shapes.", "The remaining notes are on the crystal's structure and ground state.", "In our tests on crystals of molecules, so narrow a gap in r²SCAN+rVV10 was typically 25 to 40% narrower than HSE06's."], "on_the_method": {"known_error": "We have no test on crystals of molecules or on bands as narrow as its electrons' and holes', whose masses depend strongly on the functional, and whose real carriers often hop as small polarons."}}, "run_times": {"this_property": ["r²SCAN+rVV10 single point with band energies, 6 runs (52 atoms, 16 k-points): from 8 s (bands at 2 k-points) to 91 s (bands at 320 k-points) on 16 vCPUs, summing to 4.8 min.", "BoltzTraP2, band interpolation and Boltzmann transport (52 atoms, 10 bands, 201 irreducible k-points): 5 s on 4 vCPUs (AMD EPYC).", "Together these used 77 vCPU-minutes."]}}